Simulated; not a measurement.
{"formula": "KV2Br6", "space_group": "C2/m", "property": "relaxed structure and formation energy", "method": {"name": "r²SCAN+U+rVV10 (U = 1 eV on V)", "program": "dft", "known_error": "On oxides and halides with a U in our tests, it missed measured formation enthalpies by 0.03 eV per atom and volumes by 2% on average. Its competing phases and elements may have used any of our builds. Put on one zero, their energies agreed within 0.13 meV per atom in nine of ten, but about one magnetic run in fifty ended in another state."}, "notes": ["A learned potential took the relaxation's first steps, and DFT finished it. No distortion of lower symmetry was looked for, except any that an order of spins or orbitals brings, so the crystal may be unstable against one.", "The hull is built from a list of measured and predicted phases of these elements, in the same method. Most of those were relaxed by a learned potential and then loosely by DFT, which in a few left the potential's cell as it was.", "The energies of the metals with a U, and of O₂, F₂ and Cl₂, each have a shift that is fitted to measured formation enthalpies.", "A label such as Br1 counts that element's sites, in the structure's order.", "The formation energy is relative to bcc K, V's fitted energy and solid Br₂.", "Our list of phases has no other structure of this formula, so none was compared.", "r²SCAN+U+rVV10 can choose the wrong magnetic order, or give one to a crystal that really has none.", "With a U, an order of the d orbitals can distort a crystal far more than it really does."], "caution": "Some of these results are doubtful; see the notes after them.", "structure": {"cell": {"a": 6.698, "b": 11.612, "c": 7.047, "beta": 90.55}, "sites": [["K", "2a", 0, 0, 0], ["V", "4h", 0, 0.3328, 0.5], ["Br", "4i", 0.3745, 0, 0.287], ["Br", "8j", 0.1845, 0.1836, 0.7093]], "relaxed_in": "r²SCAN+U+rVV10 (U = 1 eV on V)", "before_relaxation": {"source": "a calculated one from the Alexandria database", "space_group": "P-31m", "cell": {"a": 6.759, "c": 7.374}, "sites": [["K", "1a", 0, 0, 0], ["V", "2d", "1/3", "2/3", 0.5], ["Br", "6k", 0.3718, 0, 0.3002]]}}, "values": {"formation_energy_eV_per_atom": -1.29, "energy_above_hull_meV_per_atom": 25, "band_gap_eV": 0.0, "states_at_fermi_level_per_eV_per_atom": 0.41, "unenhanced_sommerfeld_coefficient_mJ_per_K2_per_mol_of_atoms": 0.97, "density_g_per_cm3": 3.76, "volume_Å3_per_atom": 30.45, "magnetic_order": "ferromagnetic", "kind_of_order_is_decided_in_this_method": false, "net_moment_μB_per_formula_unit": 5.0, "dimensions_of_bonding": 3, "is_polar": false, "nearest_neighbours_Å": {"V–Br": 2.58, "K–Br": 3.21}, "neighbours": {"K": "6 Br at 3.21 Å [KBr₆ octahedron, angles 83 to 97°]", "V": "6 Br (2 at 2.58, 2 at 2.59 and 2 at 2.60 Å) [VBr₆ octahedron, angles 83 to 97°]", "Br1": "2 V at 2.59 Å (97° apart) and 1 K at 3.21 Å", "Br2": "2 V at 2.58 and 2.60 Å (96° apart) and 1 K at 3.21 Å"}, "shortest_distances_of_other_pairs_Å": {"V–V": 3.86}, "lowest_mixture_of_other_formulas": [{"formula": "KVBr3", "space_group": "Pnma", "share_of_atoms": 0.556, "formation_energy_eV_per_atom": -1.528, "structure_is_by_analogy": true}, {"formula": "VBr3", "space_group": "P-1", "share_of_atoms": 0.444, "formation_energy_eV_per_atom": -1.048, "structure_is_by_analogy": true}], "energy_above_that_mixture_meV_per_atom": 25}, "notes_on_the_results": {"notes": ["The states at the Fermi level are averaged over about 0.1 eV. Its bands overlap so little that this average may be what gives it most of them, so they and the Sommerfeld coefficient are only rough.", "The crystal's structure is within 0.1 Å of space group P-31m.", "The crystal's relaxation began in space group P-31m with 9 atoms in the primitive cell, and didn't keep that symmetry.", "Through its 6 Br, V shares edges with 3 V. That count leaves out K.", "The magnetic order is undecided, since the lowest states are too close to rank with confidence.", "Occupations of the d shells' natural orbitals, out of 1 for each spin, with U = 1 eV on V: V, majority 0.99 × 2, 0.60, 0.24, 0.23 and minority 0.18, 0.17, 0.05, 0.04 × 2.", "The electrons with a U may settle in several states, and this is the lowest that a search found in this cell. The orbitals with a U have less symmetry than the starting structure, and the atoms were free to follow.", "Any gap is under 0.05 eV, as the valence and conduction bands touch or nearly do.", "The crystal comes out as a metal with its U, which suits insulators: a U favours moments, and an order of charges or orbitals that would open a gap can be missed."]}, "run_times": {"relaxation_and_ground_state": ["The learned potential PET-OMat, first guess at the structure, which DFT may not use (9 atoms): 11 s on 4 vCPUs (AMD EPYC).", "r²SCAN+U+rVV10 single point, 3 runs (9 atoms, spin-polarised): from 59 s to 92 s (both of those: 4×4×4 k-mesh) on 4 vCPUs (Intel Xeon), summing to 3.9 min.", "r²SCAN+U+rVV10 search for the lowest filling of the orbitals, 3 runs (9 atoms, 12 k-points, spin-polarised, light settings): 22 s to 3.8 min each on 4 vCPUs (Intel Xeon), summing to 7.5 min.", "r²SCAN+U+rVV10 single point, 10 runs (9 atoms): from 14 s (3×3×3 k-mesh, spin-polarised, light settings) to 2.5 min (4×4×4 k-mesh, spin-polarised) on 4 vCPUs (Intel Xeon), summing to 6.7 min.", "r²SCAN+U+rVV10 single point, 16 runs (spin-polarised, light settings): from 8 s (18 atoms, 40 k-points) to 49 s (36 atoms, 24 k-points) on 16 vCPUs, summing to 4.4 min.", "r²SCAN+U+rVV10 relaxation, 6 runs (spin-polarised): from 13 s (9 atoms, 144 k-points, 2 steps) to 62 s (9 atoms, 360 k-points, 2 steps) on 16 vCPUs, summing to 4.1 min.", "r²SCAN+U+rVV10 single point with band energies, 3 runs (9 atoms, 360 k-points, spin-polarised): from 28 s (bands at 17 k-points) to 41 s (bands at 42 k-points) on 16 vCPUs (Intel Xeon), summing to 1.8 min.", "Together these used 4.0 vCPU-hours."]}}